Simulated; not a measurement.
{"formula": "CeAgCl5", "space_group": "C2/c", "property": "Bader charges", "method": {"name": "r²SCAN+rVV10, with Bader's analysis of the density", "program": "our DFT code", "known_error": "In our tests on over 100 crystals, our DFT code's and VASP's mean charges of an element differed by 0.01 e in the median, and by about 0.3 e at most, in perchlorates, where our DFT code's match a calculation with all the electrons."}, "notes": ["Sites are numbered by element in the order of the structure's list, and are given only where an element's atoms differ by 0.05 e or more.", "A Bader charge is not an oxidation state: in a salt it's usually smaller, and in an alloy it also counts how the atoms share the space.", "Our own script averages the atoms' charges, and gives any maximum of the density on a bond between two like atoms of a non-metal or metalloid to those atoms.", "The remaining notes are on the crystal's structure and ground state.", "r²SCAN+rVV10 puts Cu's and Ag's filled d levels too high, so such a compound's gap is typically 1 to 2 eV too narrow, and can close."], "values": {"mean_charges_e": {"Ag": 0.66, "Ce": 2.2, "Cl": -0.57}, "charges_of_unlike_sites_e": {"Cl1": -0.63, "Cl2": -0.57, "Cl3": -0.54}, "mean_basin_volumes_Å3": {"Ag": 20.8, "Ce": 17.8, "Cl": 31.0}}, "structure": {"cell": {"a": 6.673, "b": 12.624, "c": 9.635, "beta": 107.26}, "sites": [["Ag", "4e", 0, 0.0082, 0.25], ["Ce", "4c", 0.25, 0.25, 0], ["Cl", "4e", 0, 0.6619, 0.25], ["Cl", "8f", 0.0636, 0.1414, 0.4645], ["Cl", "8f", 0.1583, 0.4077, 0.1418]], "relaxed_in": "r²SCAN+rVV10", "starting_structure": "a calculated one from the Alexandria database"}, "ground_state": {"method": "r²SCAN+rVV10", "program": "our DFT code", "energy_above_hull_meV_per_atom": 47, "magnetic_order": "none"}, "run_times": {"this_property": ["Our DFT code, r²SCAN+rVV10 single point with Bader charges (14 atoms, 96 k-points): 34 s on 16 vCPUs (Intel Xeon)."]}}